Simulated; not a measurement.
{"formula": "Lu6Ge4O17", "space_group": "P2/c", "property": "point defect", "of": {"defect": "Sb on Ge's site", "site": ["Ge", "4g", 0.2764, 0.0761, 0.229]}, "method": {"name": "HSE06 supercell at one k-point, with the atoms held where r²SCAN left them after a search in PBEsol, and corrected for its size", "program": "VASP 6.6.1, with our DFT code for the band gap and the permittivities, and pydefect 0.10.1 for the correction", "known_error": "Twenty donors' levels were 0.13 eV from measured ones on average, but the eight deeper than 0.1 eV were 0.3 off and the worst 1.2."}, "notes": ["Only the nearest neighbours are listed, so longer bonds may be left out.", "The remaining notes are on the crystal's structure and ground state.", "The gap in r²SCAN is typically 20 to 30% too narrow, by our tests."], "caution": "Some of these results are doubtful; see the notes after them.", "structure": {"cell": {"a": 10.89, "b": 6.868, "c": 10.528, "beta": 111.58}, "sites": [["Lu", "4g", 0.073, 0.1617, 0.4266], ["Lu", "4g", 0.3304, 0.4053, 0.6946], ["Lu", "4g", 0.4515, 0.2533, 0.0256], ["Ge", "4g", 0.117, 0.3613, 0.8967], ["Ge", "4g", 0.2764, 0.0761, 0.229], ["O", "2e", 0, 0.5296, 0.25], ["O", "4g", 0.0549, 0.1558, 0.9488], ["O", "4g", 0.1286, 0.1426, 0.2482], ["O", "4g", 0.1461, 0.4477, 0.5128], ["O", "4g", 0.2573, 0.1122, 0.6119], ["O", "4g", 0.2597, 0.3239, 0.8623], ["O", "4g", 0.344, 0.2764, 0.1722], ["O", "4g", 0.4005, 0.0222, 0.3872], ["O", "4g", 0.4855, 0.4229, 0.6126]], "relaxed_in": "r²SCAN", "starting_structure": "a measured one from the Crystallography Open Database"}, "values": {"host_band_gap_eV": 5.38, "stable_charges": [1, -1], "transition_levels": [{"charges": "+1/-1", "above_valence_band_eV": 3.53, "below_conduction_band_eV": 1.84}]}, "ground_state": {"method": "r²SCAN", "program": "our DFT code", "energy_above_hull_meV_per_atom": 14, "magnetic_order": "none"}, "notes_on_the_results": {"notes": ["Charges from +1 to −1 were calculated, in a supercell of 108 atoms whose images lie 12.0 Å apart. There, at one mean-value k-point, away from Γ, VASP relaxed 13 defect structures with PBEsol, and then, with r²SCAN, the best at each charge that the defect held. A relaxation stops, often at its first step in the second functional, once it is predicted to gain under 4 meV more in the first or 8 meV in the second, and that gain is counted. One that runs out of steps may have up to 50 meV left. The size correction (after Kumagai and Oba) uses a static permittivity of 9.1 to 12.0 by axis. Of two sites it is on the one that is lowest at a charge of +1, by 0.13 eV in PBEsol. Its other charges were started only there, and on another site its levels may differ.", "VASP then ran HSE06 on three of the defect's structures and on the perfect cell, with the atoms held. Those are the states that were stable in r²SCAN or might become so, and the hybrid hasn't tested any other charge. The valence-band top is the perfect cell's highest level, moved by r²SCAN's step from its k-point to the true top, and the gap of 5.4 eV is HSE06's by our DFT code.", "As the Fermi level rises through the gap, the defect's charge goes from +1 to −1. (+1/−1) lies 3.53 eV above the valence-band top and 1.84 eV below the conduction-band bottom. It takes more than one electron at once (negative U), and there the charge 0 lies 0.13 eV higher.", "Counting from the valence-band top, the study from r²SCAN's energies, in the same gap, has (+1/−1) at 3.38 eV.", "At a charge of +1, it has 4 O at 1.87 to 1.90 Å, where Ge had 4 O at 1.76 Å. At a charge of −1, it has 3 O at 1.96 Å, where Ge had 4 O at 1.76 Å (of which 1 O is now 2.96 Å away), and lies 0.3 Å off the site, and one O atom has moved 1.5 Å away from the defect's site.", "HSE06 often makes so wide a gap too narrow, by a few tenths of an eV or, in the widest, by over 2 eV, so levels may lie further from one edge or both than is given, and one just inside the true gap may be missed."]}, "run_times": {"this_property": ["Our DFT code, r²SCAN single point (54 atoms, 18 k-points): 12 s on 16 vCPUs (AMD EPYC).", "Our DFT code, HSE06 single point with band energies (54 atoms, 12 k-points, bands at 2 k-points): 5.2 min on 32 vCPUs (AMD EPYC).", "Our DFT code, r²SCAN single point with band energies (54 atoms, 45 k-points, bands at 4 k-points): 24 s on 16 vCPUs (AMD EPYC).", "Our DFT code, r²SCAN DFPT Γ-point phonons, permittivity and Born charges with their ground state (54 atoms, 18 k-points, further k-points of its own for the field's response): 8.8 min on 16 vCPUs (AMD EPYC).", "pydefect, finite-size charge corrections, 14 runs: 2 to 3 s each on 4 vCPUs, summing to 39 s.", "Its runs, timed or not, include those on the perfect crystal, and the semilocal search for the defect's structures."]}}